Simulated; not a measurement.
{"formula": "CaLaPt2In4", "space_group": "Amm2", "property": "optical response and colour of a metal", "method": {"name": "r²SCAN", "program": "dft", "known_error": "In our tests on 21 metals, its reflectance near 633 nm missed the measured one by 4 percentage points in the median, but by 19 to 28 in copper, TiN and AuAl₂, and in an earlier test by 38 in VN."}, "notes": ["The spectrum is that of independent particles, without local fields or spin–orbit coupling. The free electrons' damping isn't calculated, but taken as 0.1 eV. The transitions between bands are smeared by 0.1 eV, and their lifetimes, which would smooth peaks and dips, are left out.", "A reflectance is a flat surface's at normal incidence, and the colour is that of its mirror reflection in daylight. They and ε are means over polarisations. The film is free-standing and has that mean ε, and the sunlight is AM1.5G. The sphere is far smaller than the wavelength, and a value for a range is a mean over photon energy. The dip is the lowest clear local minimum from 390 to 750 nm, and its place is only rough.", "r²SCAN misplaces the f levels of La, so the transitions from or to them are unreliable.", "The lowest plasmon is taken as the first energy at which ε₁ rises through zero with an ε₂ under 2, or under 5 if that zero is sharp. The strongest peak of energy loss can lie far higher. Over 8 eV ε₁ often grazes zero, so the plasmon can be many eV wide, and another zero could have counted. Its energy hasn't been tested against measurement."], "values": {"unscreened_plasma_energy_of_free_electrons_eV": 3.71, "least_unscreened_plasma_energy_over_polarisations_eV": 3.52, "polarisation_of_plasmon_and_onset": "none, as they are those of the mean ε", "lowest_plasmon_eV": 12.21, "interband_onset_eV": null, "reflectance_percent": {"450 nm": 56, "550 nm": 51, "633 nm": 52, "650 nm": 53}, "permittivity_at_633_nm": {"ε1": 0.99, "ε2": 20}, "dip_in_reflectance": {"wavelength_nm": 550, "reflectance_percent": 51}, "interband_ε2": {"0.5 eV": 55, "0.75 eV": 41, "1 eV": 27, "1.25 eV": 22, "1.5 eV": 22, "2 eV": 19, "3 eV": 12, "5 eV": 6.7}, "colour_CIELAB": {"L*": 77, "a*": 1, "b*": -3, "C*": 3}, "sunlight_absorbed_by_an_opaque_piece_percent": 43, "daylight_through_a_10_nm_film_percent": 23, "width_of_hyperbolic_range_eV": 0.0, "absorption_of_a_small_sphere_in_water_um2_per_um3": {"400 to 700 nm": 16, "700 to 1350 nm": 6.0}, "mean_interband_ε2_from_800_to_2500_nm": 31}, "structure": {"cell": {"a": 7.786, "b": 4.512, "c": 10.598}, "sites": [["Ca", "2a", 0, 0, 0], ["La", "2b", 0.5, 0, 0.1391], ["Pt", "2a", 0, 0, 0.2829], ["Pt", "2b", 0.5, 0, 0.8559], ["In", "4c", 0.1938, 0, 0.7143], ["In", "4c", 0.296, 0, 0.4268]], "relaxed_in": "r²SCAN", "starting_structure": "a calculated one from the Open Quantum Materials Database"}, "ground_state": {"method": "r²SCAN", "program": "dft", "energy_above_hull_meV_per_atom": 1, "magnetic_order": "none"}, "notes_on_the_results": {"notes": ["The free electrons' plasma energy is 3.71 eV (3.9 along a, 3.8 along b and 3.5 along c). The mean ε₁ first rises through zero at 1.24 eV, but with an ε₂ of 23 that is too damped to count as a plasmon. The lowest zero that is sharp, or has little loss, is the plasmon at 12.21 eV.", "The mean ε₂ of the transitions between bands is already over 1 at 0.3 eV, the lowest energy that is looked at, so no onset is given. A clear window, in which it stays under 1 just above the plasmon, is looked for only where the plasmon lies under 5 eV.", "At 633 nm, depending on the polarisation, it reflects 52% along a, 51% along b and 54% along c, a contrast of 3 points.", "The absorption of a small sphere of it in water has no strong, clear peak between 0.5 and 5 eV, but rises to 77 μm² per μm³ by 5 eV. The sphere's plasmon needs ε₁ near −3.5 and a small ε₂.", "From 1.11 eV to 1.55 eV, ε₁ is negative for one polarisation and positive for another, and that is the widest of several such stretches. But to count as hyperbolic it has to be larger in size than ε₂ in both, and no such range is 0.05 eV wide. Within that stretch it comes nearest at 1.23 eV, where ε is −5.3 + 19i along a, −1.5 + 26i along b and 5.7 + 22i along c."]}, "run_times": {"this_property": ["r²SCAN single point with independent-particle optics (8 atoms, 320 k-points, 80-point k-mesh for the optics, 136 bands, k·p interpolation between the k-points): 1.7 min on 4 vCPUs (AMD EPYC)."]}}